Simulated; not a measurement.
{"formula": "BaIn2F8", "space_group": "C2/m", "property": "Seebeck coefficient against doping and temperature", "of": {"carriers": "holes"}, "method": {"name": "Boltzmann equation at a constant relaxation time, on r²SCAN's bands with spin–orbit coupling", "program": "The DFT code and BoltzTraP2 26.3.1", "known_error": "In our only tests with gaps over 1 eV in r²SCAN, on three oxides and TiCoSb, whose gaps reach 2.2 eV, it fell short of all 14 measured coefficients, typically by a third."}, "notes": ["BoltzTraP2 interpolated the bands from 172 k-points that symmetry leaves distinct, and misses further points near the edges by about 1 meV.", "Each mass is that of one parabolic band with as many holes and the same conductivity or Seebeck coefficient.", "The values without an axis are for grains of all orientations side by side. In so low a symmetry the axes are the conductivity's principal ones, which are found anew at each doping and temperature.", "While one sign of carrier conducts, the coefficient depends on how the relaxation time changes with energy, and not on its length. The second set of values has scattering in proportion to the density of states, which in doped crystals missed measurements by more, nearly always falling short, and sometimes had the wrong sign.", "Doping only moves the Fermi level in the static crystal's bands, which is crude at 10²¹ per cm³. Phonon drag and polarons are left out, and whether the crystal can be so doped or so heated isn't calculated.", "The remaining notes are on the crystal's structure and ground state.", "The gap of a halide in r²SCAN is typically 25 to 35% too narrow, by our tests."], "caution": "Some of these results are doubtful; see the notes after them.", "values": {"net_doping_per_cm3": [1e+18, 1e+19, 1e+20, 1e+21], "seebeck_coefficient_microvolt_per_K": {"300 K": [766, 568, 369, 172], "600 K": [802, 603, 404, 202], "900 K": [818, 620, 421, 219]}, "seebeck_coefficient_with_scattering_by_density_of_states_microvolt_per_K": {"300 K": [723, 524, 326, 129], "600 K": [778, 580, 381, 180], "900 K": [804, 606, 407, 206]}, "seebeck_coefficient_by_axis_microvolt_per_K": {"best conducting": {"300 K": [762, 563, 365, 168], "600 K": [799, 601, 402, 200], "900 K": [813, 615, 416, 214]}, "second": {"300 K": [762, 564, 365, 168], "600 K": [800, 602, 403, 201], "900 K": [824, 626, 427, 226]}, "third": {"300 K": [798, 600, 401, 200], "600 K": [815, 617, 418, 215], "900 K": [833, 636, 437, 236]}}, "conductivity_over_relaxation_time_1e18_per_ohm_m_s": {"300 K": [0.0032, 0.032, 0.32, 2.8], "600 K": [0.0016, 0.016, 0.16, 1.4], "900 K": [0.001, 0.01, 0.1, 0.94]}, "conductivity_over_relaxation_time_by_axis_1e18_per_ohm_m_s": {"best conducting": {"300 K": [0.0068, 0.068, 0.67, 5.8], "600 K": [0.0032, 0.032, 0.32, 2.9], "900 K": [0.0021, 0.021, 0.21, 1.9]}, "second": {"300 K": [0.0017, 0.017, 0.17, 1.4], "600 K": [0.00082, 0.0082, 0.081, 0.73], "900 K": [0.00054, 0.0054, 0.053, 0.49]}, "third": {"300 K": [0.0011, 0.011, 0.11, 1.1], "600 K": [0.00065, 0.0065, 0.065, 0.6], "900 K": [0.00045, 0.0045, 0.045, 0.42]}}, "fermi_level_below_the_valence_band_top_eV": {"300 K": [-0.18, -0.13, -0.07, 0.0], "600 K": [-0.42, -0.3, -0.18, -0.06], "900 K": [-0.67, -0.49, -0.31, -0.12]}, "conductivity_mass_in_electron_masses": {"300 K": [8.8, 8.8, 8.9, 10], "600 K": [18, 18, 18, 20], "900 K": [28, 28, 28, 30]}, "seebeck_mass_in_electron_masses": {"300 K": [8.2, 8.2, 8.2, 7.5], "600 K": [5.4, 5.4, 5.4, 4.9], "900 K": [4.1, 4.1, 4.1, 3.8]}, "highest_power_factor_over_relaxation_time_1e10_W_per_m_K2_s": {"300 K": 8.3, "600 K": 5.8, "900 K": 4.5}, "doping_at_that_power_factor_per_cm3": {"300 K": 8e+20, "600 K": 1e+21, "900 K": 1e+21}, "seebeck_coefficient_at_that_power_factor_microvolt_per_K": {"300 K": 195, "600 K": 202, "900 K": 219}, "gap_of_these_bands_eV": 4.74}, "structure": {"cell": {"a": 6.734, "b": 10.263, "c": 4.159, "beta": 98.75}, "sites": [["Ba", "2a", 0, 0, 0], ["In", "4h", 0, 0.3256, 0.5], ["F", "4g", 0, 0.2648, 0], ["F", "4i", 0.3978, 0, 0.2272], ["F", "8j", 0.1882, 0.1415, 0.5608]], "relaxed_in": "r²SCAN", "starting_structure": "a calculated one, made by putting other elements into a structure from the Materials Project or the Crystallography Open Database and relaxing it with the learned potential PET-OMat"}, "ground_state": {"method": "r²SCAN", "program": "dft", "energy_above_hull_meV_per_atom": 0, "magnetic_order": "none"}, "notes_on_the_results": {"notes": ["The holes are so heavy that they may hop rather than move in bands, which the calculation assumes.", "The bands have a gap of 4.74 eV, against a gap of 4.73 eV without spin–orbit coupling.", "Within 0.3 eV of their top, the valence bands have maxima at Γ (one valley).", "The highest power factor is sought among the dopings of 10¹⁷ to 10²¹ per cm³ that give the coefficient the carriers' own sign, and leave the Fermi level within 0.5 eV of the gap. At 600 and 900 K it is still rising at one of those limits."]}, "run_times": {"this_property": ["r²SCAN+SOC single point with band energies, 3 runs (11 atoms, 72 k-points): from 7 s (bands at 42 k-points) to 13 s (bands at 74 k-points) on 16 vCPUs (AMD EPYC), summing to 32 s.", "BoltzTraP2, band interpolation and Boltzmann transport (11 atoms, 11 bands, 172 irreducible k-points): 9 s on 4 vCPUs (AMD EPYC).", "BoltzTraP2, band interpolation and search for valleys (11 atoms, 11 bands, 172 irreducible k-points): 3 s on 4 vCPUs (AMD EPYC).", "Together these used 9.3 vCPU-minutes."]}}